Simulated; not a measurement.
{"formula": "C11H13N3O9Zn", "space_group": "P-1", "property": "electric field gradients and quadrupole couplings", "method": {"name": "r²SCAN+rVV10", "program": "dft", "known_error": "In our tests on 74 crystals, 83 quadrupole couplings of various elements lay typically 10% from the measured ones, and within 25% four times in five, though small ones can be far off."}, "notes": ["The gradients are for atoms at rest. Vzz is the tensor's principal value of largest size. A coupling is the size of eQVzz/h, for the isotope's tabulated quadrupole moment Q (Stone, IAEA, INDC(NDS)-0833, 2021). A site's number counts its element's sites in the structure's order.", "Our tests had no ²H, and no ¹⁴N in a molecule. Where water or a CH₃, NH₃ or NH₄ group turns, a measured coupling is an average, and can be far smaller.", "The remaining notes are on the crystal's structure and ground state.", "The gap in r²SCAN+rVV10 is typically 20 to 30% too narrow, by our tests."], "caution": "Some of these results are doubtful; see the notes after them.", "structure": {"cell": {"a": 7.397, "b": 9.653, "c": 10.677, "alpha": 83, "beta": 74.62, "gamma": 71.84}, "sites": [["N", "2i", 0.0704, 0.416, 0.3218], ["N", "2i", 0.1715, 0.351, 0.4123], ["N", "2i", 0.3787, 0.422, 0.2541], ["H", "2i", 0.1205, 0.836, 0.4829], ["H", "2i", 0.1114, 0.9886, 0.1989], ["H", "2i", 0.1031, 0.2987, 0.4923], ["H", "2i", 0.1023, 0.0357, 0.5848], ["H", "2i", 0.1141, 0.2629, 0.8521], ["H", "2i", 0.1645, 0.7778, 0.3447], ["H", "2i", 0.1668, 0.5154, 0.1391], ["H", "2i", 0.1756, 0.5251, 0.6832], ["H", "2i", 0.1915, 0.8844, 0.6553], ["H", "2i", 0.3314, 0.3693, 0.6784], ["H", "2i", 0.3621, 0.9794, 0.446], ["H", "2i", 0.4665, 0.3084, 0.4249], ["H", "2i", 0.4716, 0.1634, 0.1548], ["Zn", "2i", 0.3909, 0.5152, 0.8461], ["C", "2i", 0.0843, 0.7505, 0.8963], ["C", "2i", 0.0925, 0.1378, 0.0332], ["C", "2i", 0.1715, 0.0067, 0.0963], ["C", "2i", 0.1741, 0.161, 0.9018], ["C", "2i", 0.1998, 0.4583, 0.2276], ["C", "2i", 0.3267, 0.8972, 0.0284], ["C", "2i", 0.3322, 0.0539, 0.834], ["C", "2i", 0.3559, 0.3545, 0.3711], ["C", "2i", 0.408, 0.7572, 0.0987], ["C", "2i", 0.407, 0.921, 0.8972], ["C", "2i", 0.4199, 0.086, 0.6959], ["O", "2i", 0.0611, 0.8006, 0.4257], ["O", "2i", 0.1485, 0.6323, 0.9602], ["O", "2i", 0.1677, 0.7737, 0.7814], ["O", "2i", 0.201, 0.9387, 0.5702], ["O", "2i", 0.3086, 0.4718, 0.6948], ["O", "2i", 0.3573, 0.7472, 0.2199], ["O", "2i", 0.3513, 0.1984, 0.6355], ["O", "2i", 0.4215, 0.016, 0.3574], ["O", "2i", 0.4684, 0.348, 0.9687]], "relaxed_in": "r²SCAN+rVV10", "starting_structure": "a measured one from the Crystallography Open Database"}, "values": {"sites": {"N1": {"Vzz_1e21_V_per_m2": -8.3, "asymmetry": 0.85, "Vzz_axis": "at 34° to its shortest bond (to C)", "isotope": "14N", "quadrupole_coupling_size_MHz": 4.1, "highest_NQR_line_MHz": 3.94}, "N2": {"Vzz_1e21_V_per_m2": 5.67, "asymmetry": 0.68, "Vzz_axis": "at 76° to the line to its nearest atom, an H", "isotope": "14N", "quadrupole_coupling_size_MHz": 2.8, "highest_NQR_line_MHz": 2.58}, "N3": {"Vzz_1e21_V_per_m2": -4.6, "asymmetry": 0.62, "Vzz_axis": "at 53° to its shortest bond (to C)", "isotope": "14N", "quadrupole_coupling_size_MHz": 2.27, "highest_NQR_line_MHz": 2.06}, "H1": {"Vzz_1e21_V_per_m2": 3.23, "asymmetry": 0.11, "isotope": "2H", "quadrupole_coupling_size_MHz": 0.223, "highest_NQR_line_MHz": 0.174}, "H2": {"Vzz_1e21_V_per_m2": 2.89, "asymmetry": 0.03, "isotope": "2H", "quadrupole_coupling_size_MHz": 0.2, "highest_NQR_line_MHz": 0.151}, "H3": {"Vzz_1e21_V_per_m2": 2.65, "asymmetry": 0.13, "isotope": "2H", "quadrupole_coupling_size_MHz": 0.183, "highest_NQR_line_MHz": 0.143}, "H4": {"Vzz_1e21_V_per_m2": 2.96, "asymmetry": 0.14, "isotope": "2H", "quadrupole_coupling_size_MHz": 0.205, "highest_NQR_line_MHz": 0.161}, "H5": {"Vzz_1e21_V_per_m2": 2.87, "asymmetry": 0.02, "isotope": "2H", "quadrupole_coupling_size_MHz": 0.198, "highest_NQR_line_MHz": 0.15}, "H6": {"Vzz_1e21_V_per_m2": 3.18, "asymmetry": 0.12, "isotope": "2H", "quadrupole_coupling_size_MHz": 0.22, "highest_NQR_line_MHz": 0.172}, "H7": {"Vzz_1e21_V_per_m2": 2.68, "asymmetry": 0.09, "isotope": "2H", "quadrupole_coupling_size_MHz": 0.185, "highest_NQR_line_MHz": 0.143}, "H8": {"Vzz_1e21_V_per_m2": 2.97, "asymmetry": 0.12, "isotope": "2H", "quadrupole_coupling_size_MHz": 0.205, "highest_NQR_line_MHz": 0.16}, "H9": {"Vzz_1e21_V_per_m2": 3.06, "asymmetry": 0.13, "isotope": "2H", "quadrupole_coupling_size_MHz": 0.211, "highest_NQR_line_MHz": 0.165}, "H10": {"Vzz_1e21_V_per_m2": 3.44, "asymmetry": 0.11, "isotope": "2H", "quadrupole_coupling_size_MHz": 0.238, "highest_NQR_line_MHz": 0.185}, "H11": {"Vzz_1e21_V_per_m2": 2.54, "asymmetry": 0.15, "isotope": "2H", "quadrupole_coupling_size_MHz": 0.175, "highest_NQR_line_MHz": 0.138}, "H12": {"Vzz_1e21_V_per_m2": 2.88, "asymmetry": 0.06, "isotope": "2H", "quadrupole_coupling_size_MHz": 0.199, "highest_NQR_line_MHz": 0.152}, "H13": {"Vzz_1e21_V_per_m2": 2.88, "asymmetry": 0.03, "isotope": "2H", "quadrupole_coupling_size_MHz": 0.199, "highest_NQR_line_MHz": 0.15}, "Zn": {"Vzz_1e21_V_per_m2": -4.67, "asymmetry": 0.85, "isotope": "67Zn", "quadrupole_coupling_size_MHz": 13.8, "highest_NQR_line_MHz": 3.74}, "C1": {"Vzz_1e21_V_per_m2": 3.64, "asymmetry": 0.36}, "C2": {"Vzz_1e21_V_per_m2": 2.31, "asymmetry": 0.46}, "C3": {"Vzz_1e21_V_per_m2": 3.92, "asymmetry": 0.03}, "C4": {"Vzz_1e21_V_per_m2": 3.91, "asymmetry": 0.05}, "C5": {"Vzz_1e21_V_per_m2": -2.62, "asymmetry": 0.49}, "C6": {"Vzz_1e21_V_per_m2": 2.29, "asymmetry": 0.44}, "C7": {"Vzz_1e21_V_per_m2": 2.02, "asymmetry": 0.69}, "C8": {"Vzz_1e21_V_per_m2": -2.51, "asymmetry": 0.53}, "C9": {"Vzz_1e21_V_per_m2": 3.73, "asymmetry": 0.34}, "C10": {"Vzz_1e21_V_per_m2": 3.95, "asymmetry": 0.11}, "C11": {"Vzz_1e21_V_per_m2": 3.79, "asymmetry": 0.77}, "O1": {"Vzz_1e21_V_per_m2": -11.7, "asymmetry": 0.86, "isotope": "17O", "quadrupole_coupling_size_MHz": 7.22, "highest_NQR_line_MHz": 1.95}, "O2": {"Vzz_1e21_V_per_m2": 10.2, "asymmetry": 0.84, "isotope": "17O", "quadrupole_coupling_size_MHz": 6.29, "highest_NQR_line_MHz": 1.71}, "O3": {"Vzz_1e21_V_per_m2": -12.7, "asymmetry": 0.54, "isotope": "17O", "quadrupole_coupling_size_MHz": 7.89, "highest_NQR_line_MHz": 2.25}, "O4": {"Vzz_1e21_V_per_m2": -11.6, "asymmetry": 0.79, "isotope": "17O", "quadrupole_coupling_size_MHz": 7.18, "highest_NQR_line_MHz": 1.97}, "O5": {"Vzz_1e21_V_per_m2": -12.5, "asymmetry": 0.68, "isotope": "17O", "quadrupole_coupling_size_MHz": 7.73, "highest_NQR_line_MHz": 2.16}, "O6": {"Vzz_1e21_V_per_m2": -13.4, "asymmetry": 0.44, "isotope": "17O", "quadrupole_coupling_size_MHz": 8.3, "highest_NQR_line_MHz": 2.41}, "O7": {"Vzz_1e21_V_per_m2": -14.2, "asymmetry": 0.28, "isotope": "17O", "quadrupole_coupling_size_MHz": 8.82, "highest_NQR_line_MHz": 2.61}, "O8": {"Vzz_1e21_V_per_m2": 12.6, "asymmetry": 0.24, "isotope": "17O", "quadrupole_coupling_size_MHz": 7.77, "highest_NQR_line_MHz": 2.31}, "O9": {"Vzz_1e21_V_per_m2": 10.1, "asymmetry": 0.91, "isotope": "17O", "quadrupole_coupling_size_MHz": 6.26, "highest_NQR_line_MHz": 1.68}}}, "ground_state": {"method": "r²SCAN+rVV10", "program": "dft", "energy_above_hull_meV_per_atom": 154, "magnetic_order": "none"}, "notes_on_the_results": {"notes": ["By Löwdin's projections, N1's p orbital along the axis of Vzz holds 1.51 electrons, and the two across it 1.14 each on average; N2's p orbital along the axis of Vzz holds 1.07 electrons, and the two across it 1.39 each on average; N3's p orbital along the axis of Vzz holds 1.55 electrons, and the two across it 1.24 each on average. These counts move charge from anions to cations, so they compare only between sites with like neighbours, and to about 0.03 electron. In our tests such counts followed large changes of a gradient, but not always those of about 10%.", "Where the asymmetry is near 1, Vzz's sign and axis say little.", "The remaining notes are on the crystal's structure and ground state.", "Its volume ends 6% smaller than in the measured structure from which it began. The calculation leaves out thermal and zero-point expansion."]}, "run_times": {"this_property": ["r²SCAN+rVV10 single point with electric field gradients (74 atoms, 60 k-points): 41 s on 16 vCPUs (AMD EPYC).", "r²SCAN+rVV10 single point (74 atoms, 60 k-points): 57 s on 16 vCPUs (AMD EPYC).", "Together these used 26 vCPU-minutes."]}}